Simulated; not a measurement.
{"formula": "TlCaAsCl6", "space_group": "P312", "property": "Bader charges", "method": {"name": "r²SCAN+rVV10, with Bader's analysis of the density", "program": "our DFT code", "known_error": "In our tests on over 100 crystals, our DFT code's and VASP's mean charges of an element differed by 0.01 e in the median, and by about 0.3 e at most, in perchlorates, where our DFT code's match a calculation with all the electrons."}, "notes": ["A Bader charge is not an oxidation state: in a salt it's usually smaller, and in an alloy it also counts how the atoms share the space.", "Our own script averages the atoms' charges, and gives any maximum of the density on a bond between two like atoms of a non-metal or metalloid to those atoms.", "The values leave out spin–orbit coupling.", "The remaining notes are on the crystal's structure and ground state.", "Without spin–orbit coupling, the gap in r²SCAN+rVV10 of a halide of Tl or Pb is typically about 10% too narrow.", "With spin–orbit coupling a gap in r²SCAN+rVV10 is usually too narrow, so it needn't be nearer the real one than the gap without."], "structure": {"cell": {"a": 6.826, "c": 6.654}, "sites": [["Tl", "1a", 0, 0, 0], ["Ca", "1d", "1/3", "2/3", 0.5], ["As", "1f", "2/3", "1/3", 0.5], ["Cl", "6l", 0.3822, 0.0242, 0.7208]], "relaxed_in": "r²SCAN+rVV10", "starting_structure": "a calculated one from the Alexandria database"}, "values": {"mean_charges_e": {"Tl": 0.79, "Ca": 1.59, "As": 1.37, "Cl": -0.63}, "mean_basin_volumes_Å3": {"Tl": 32.5, "Ca": 13.2, "As": 14.0, "Cl": 33.5}}, "ground_state": {"method": "r²SCAN+rVV10", "program": "our DFT code", "energy_above_hull_meV_per_atom": 73, "magnetic_order": "none"}, "notes_on_the_results": {"notes": ["The basins leave out 3% of the cell, where the density is under 0.001 electrons per bohr³."]}, "run_times": {"this_property": ["Our DFT code, r²SCAN+rVV10 single point with Bader charges (9 atoms, 150 k-points): 33 s on 4 vCPUs (Intel Xeon)."]}}